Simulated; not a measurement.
{"material": "amorphous Al₂Mg₂O₅ on Ga₂AsP", "family": "amorphous insulators on silicon, germanium and other cubic channels", "design": {"channel": "Ga2AsP", "host": "Al", "guest": "Mg", "share": 0.5, "nitrogen": 0}, "what": "one cell of amorphous Al₂Mg₂O₅", "formula": "Al28Mg28O70", "method": "Quenched from the melt with the learned potential PET-MAD, which also gave the vibrations, and relaxed with its cell in r²SCAN (our DFT code). The gap with vibrations is from one snapshot, so its difference from the gap at rest is noisy. A gap is at Γ. It passes over one filled level for every 20 anions, and up to as many empty ones that are spread over fewer than ten atoms. The optical permittivity is from r²SCAN in VASP.", "check_against_measurements": {"summary": "This method failed its check, against internal photoemission from one group on 12 channels and photoemission from seven groups on silicon. Between channels, a change in the insulator's conduction edge over the channel's valence edge was 0.68 eV off (root mean square), where 0.5 was allowed and predicting no change gives 0.70. A change of insulator was 0.69 eV off for electrons, against 0.64, and 0.87 for holes, against 0.92. Without silica, both were about twice as far off as predicting no change. Against internal photoemission, the conduction edges of insulators other than silica lay 0.5 eV too low on silicon, on average, and 0.5 eV too high on germanium. Barriers for holes were 0.7 eV too high on average, and Al₂O₃'s and HfO₂'s on silicon 0.9 to 2.3 eV too high. Nine of the alloy channels weren't compared, SiGe among them. The channel's gap, which the barrier for electrons subtracts, is unchecked, as are the density, the permittivity and the bonds.", "properties": {}}, "caveats": ["By our own rule, a cell is partly crystallised if its cations' strongest Bragg peak is over half a perfect crystal's. Glassy ones have 0.15 to 0.4 of it, and some lie between.", "The hybrid's gaps of these glasses can miss those of real films by about 2 eV either way. Silica's is 9.9 eV against a measured 8.9 (Afanas'ev and Stesmans, 2000)."], "quench_ps": 13.8, "partly_crystallised": false, "density_g_cm3": 2.924, "optical_permittivity_zz": 2.74, "gap_ev": {"r2scan": 4.017, "hse06": 5.06, "dielectric_dependent_pbe0": 6.926, "dielectric_dependent_pbe0_with_vibrations": 6.629}, "cations": {"Al": {"anions_around": 4.214, "median_bond_angstrom": 1.78}, "Mg": {"anions_around": 4.571, "median_bond_angstrom": 2.019}}, "largest_force_left_ev_angstrom": 0.015, "structure_from_learned_potential": {"lattice_angstrom": [[11.295, 0.0, 0.0], [0.0, 11.295, 0.0], [0.0, 0.0, 11.295]], "sites_fractional": [["Al", 0.7623, 0.8271, 0.4396], ["O", 0.155, 0.4577, 0.0427], ["O", 0.4119, 0.4758, 0.7758], ["O", 0.7489, 0.95, 0.0876], ["O", 0.8908, 0.2372, 0.4676], ["Al", 0.6638, 0.8335, 0.1538], ["Mg", 0.0871, 0.0441, 0.3337], ["Mg", 0.4714, 0.7175, 0.7152], ["O", 0.4264, 0.0688, 0.9156], ["Al", 0.0524, 0.8228, 0.4681], ["Mg", 0.5726, 0.5815, 0.175], ["O", 0.9635, 0.0805, 0.2241], ["O", 0.1547, 0.4982, 0.77], ["Al", 0.7032, 0.6154, 0.6036], ["O", 0.9405, 0.0981, 0.9019], ["Al", 0.2505, 0.1155, 0.1173], ["Al", 0.8576, 0.8055, 0.7013], ["O", 0.0794, 0.2765, 0.7081], ["Al", 0.5066, 0.9444, 0.3526], ["Al", 0.6264, 0.1572, 0.4334], ["Al", 0.2884, 0.574, 0.7906], ["Al", 0.8622, 0.5646, 0.0965], ["O", 0.9101, 0.897, 0.4171], ["Mg", 0.2257, 0.3159, 0.259], ["Mg", 0.8908, 0.9231, 0.2122], ["O", 0.5357, 0.2557, 0.7418], ["O", 0.6083, 0.7176, 0.0691], ["Al", 0.448, 0.3692, 0.6739], ["Mg", 0.7954, 0.9956, 0.912], ["O", 0.7593, 0.7841, 0.2727], ["Al", 0.4536, 0.9811, 0.0527], ["O", 0.5861, 0.3394, 0.2083], ["Mg", 0.6912, 0.1004, 0.1626], ["O", 0.992, 0.8389, 0.0946], ["O", 0.7736, 0.8846, 0.5975], ["O", 0.5291, 0.9015, 0.2027], ["O", 0.7, 0.4598, 0.9007], ["Mg", 0.3597, 0.9418, 0.8157], ["Al", 0.4536, 0.2129, 0.8765], ["O", 0.9577, 0.444, 0.5627], ["Mg", 0.9604, 0.1616, 0.0646], ["O", 0.3543, 0.9274, 0.39], ["O", 0.4874, 0.098, 0.3947], ["Mg", 0.2188, 0.3128, 0.9866], ["Al", 0.2258, 0.2304, 0.7294], ["O", 0.3262, 0.2616, 0.1184], ["O", 0.5231, 0.3086, 0.9779], ["O", 0.6712, 0.1045, 0.5736], ["O", 0.9869, 0.7531, 0.6268], ["O", 0.2017, 0.5042, 0.2552], ["O", 0.0446, 0.3306, 0.267], ["O", 0.3396, 0.2708, 0.3772], ["Al", 0.3219, 0.1095, 0.3932], ["Mg", 0.7263, 0.3677, 0.0625], ["O", 0.3063, 0.9747, 0.1097], ["O", 0.4511, 0.5515, 0.0655], ["O", 0.5433, 0.6509, 0.8542], ["O", 0.1628, 0.8794, 0.5727], ["Mg", 0.2794, 0.5695, 0.1006], ["O", 0.8029, 0.2257, 0.1176], ["Mg", 0.7991, 0.6063, 0.3146], ["O", 0.9635, 0.595, 0.2146], ["Mg", 0.1354, 0.7745, 0.7367], ["Al", 0.0526, 0.4585, 0.1718], ["Mg", 0.871, 0.216, 0.2874], ["O", 0.1386, 0.1575, 0.0188], ["Mg", 0.0358, 0.3399, 0.4445], ["Mg", 0.9404, 0.1722, 0.7451], ["O", 0.673, 0.0397, 0.799], ["Al", 0.4732, 0.5819, 0.4664], ["O", 0.4402, 0.4437, 0.5339], ["O", 0.6121, 0.8816, 0.4443], ["O", 0.7296, 0.462, 0.6293], ["O", 0.7947, 0.442, 0.3751], ["O", 0.3255, 0.281, 0.6242], ["O", 0.7645, 0.6806, 0.7292], ["O", 0.4483, 0.8843, 0.6693], ["Mg", 0.0699, 0.7385, 0.2168], ["O", 0.2231, 0.1202, 0.2665], ["Al", 0.1309, 0.03, 0.6062], ["Al", 0.3142, 0.3602, 0.4936], ["Al", 0.9528, 0.7767, 0.9588], ["Mg", 0.3273, 0.8188, 0.5415], ["O", 0.295, 0.6927, 0.6888], ["O", 0.1942, 0.8926, 0.8562], ["O", 0.5557, 0.6512, 0.5778], ["Al", 0.8001, 0.3638, 0.5137], ["Mg", 0.0417, 0.5242, 0.9175], ["O", 0.3089, 0.2704, 0.8526], ["Al", 0.644, 0.4073, 0.3349], ["O", 0.7903, 0.2639, 0.73], ["O", 0.1848, 0.1056, 0.4815], ["Al", 0.0387, 0.4249, 0.6982], ["O", 0.0709, 0.6968, 0.8986], ["O", 0.936, 0.4378, 0.0542], ["O", 0.207, 0.0787, 0.7338], ["Al", 0.2037, 0.5751, 0.3965], ["Mg", 0.9537, 0.6122, 0.5337], ["O", 0.5664, 0.546, 0.3461], ["Al", 0.6677, 0.1675, 0.7174], ["O", 0.1159, 0.873, 0.3271], ["O", 0.0786, 0.6674, 0.4248], ["Mg", 0.8477, 0.0509, 0.5159], ["O", 0.6441, 0.3091, 0.4588], ["O", 0.3109, 0.6459, 0.9286], ["Mg", 0.2162, 0.784, 0.9845], ["O", 0.8841, 0.8601, 0.845], ["Mg", 0.6108, 0.9424, 0.6282], ["Mg", 0.1076, 0.0363, 0.8869], ["Mg", 0.2736, 0.8672, 0.2457], ["O", 0.7309, 0.102, 0.3335], ["Al", 0.4852, 0.2606, 0.122], ["O", 0.1843, 0.4397, 0.4796], ["O", 0.3375, 0.652, 0.4324], ["Al", 0.4664, 0.6975, 0.9815], ["Al", 0.7828, 0.4158, 0.7758], ["O", 0.4338, 0.8489, 0.965], ["O", 0.9282, 0.458, 0.8004], ["O", 0.5243, 0.111, 0.1215], ["Mg", 0.7082, 0.6479, 0.8934], ["O", 0.9796, 0.0493, 0.6291], ["O", 0.732, 0.5223, 0.1649], ["O", 0.7919, 0.6689, 0.4809], ["O", 0.23, 0.7295, 0.1503], ["O", 0.8464, 0.6685, 0.9891], ["Mg", 0.5199, 0.4753, 0.9143]]}, "structure_after_r2scan": {"lattice_angstrom": [[11.168, 0.032, 0.017], [0.032, 11.599, -0.008], [0.017, -0.008, 11.204]], "sites_fractional": [["Al", 0.7614, 0.8218, 0.4405], ["O", 0.1528, 0.4583, 0.0366], ["O", 0.4079, 0.4721, 0.7826], ["O", 0.7543, 0.9483, 0.0899], ["O", 0.89, 0.2462, 0.4652], ["Al", 0.6668, 0.8341, 0.1539], ["Mg", 0.098, 0.0443, 0.3337], ["Mg", 0.4741, 0.7205, 0.7158], ["O", 0.4237, 0.0673, 0.9182], ["Al", 0.0518, 0.824, 0.4674], ["Mg", 0.5713, 0.5884, 0.1786], ["O", 0.9684, 0.0783, 0.2272], ["O", 0.1527, 0.5029, 0.765], ["Al", 0.704, 0.611, 0.6041], ["O", 0.944, 0.0936, 0.8994], ["Al", 0.2561, 0.1216, 0.1187], ["Al", 0.8564, 0.8007, 0.7026], ["O", 0.0772, 0.2792, 0.7103], ["Al", 0.5049, 0.9409, 0.3531], ["Al", 0.6227, 0.1563, 0.4331], ["Al", 0.2883, 0.5754, 0.7897], ["Al", 0.8597, 0.5672, 0.0973], ["O", 0.9069, 0.8919, 0.4157], ["Mg", 0.2275, 0.3245, 0.2555], ["Mg", 0.8986, 0.9233, 0.2157], ["O", 0.5316, 0.2505, 0.7391], ["O", 0.6068, 0.7205, 0.0724], ["Al", 0.4432, 0.3665, 0.6805], ["Mg", 0.7984, 0.9943, 0.9105], ["O", 0.7564, 0.7775, 0.2741], ["Al", 0.4541, 0.9809, 0.0575], ["O", 0.5901, 0.3375, 0.2062], ["Mg", 0.6929, 0.0972, 0.1618], ["O", 0.9931, 0.8352, 0.0953], ["O", 0.7727, 0.8809, 0.6012], ["O", 0.534, 0.9092, 0.1993], ["O", 0.6989, 0.4587, 0.9023], ["Mg", 0.364, 0.9379, 0.8203], ["Al", 0.4523, 0.2078, 0.8765], ["O", 0.9568, 0.4495, 0.5629], ["Mg", 0.9632, 0.1558, 0.0647], ["O", 0.3641, 0.8932, 0.3886], ["O", 0.4796, 0.0931, 0.3977], ["Mg", 0.2166, 0.3134, 0.9833], ["Al", 0.2231, 0.2276, 0.7258], ["O", 0.328, 0.2655, 0.116], ["O", 0.5211, 0.3062, 0.9734], ["O", 0.6699, 0.1031, 0.5732], ["O", 0.9885, 0.7546, 0.6257], ["O", 0.1997, 0.506, 0.2505], ["O", 0.045, 0.3343, 0.2621], ["O", 0.3449, 0.2872, 0.3763], ["Al", 0.3237, 0.1364, 0.3953], ["Mg", 0.7419, 0.3691, 0.0672], ["O", 0.3058, 0.9807, 0.118], ["O", 0.4515, 0.5548, 0.0669], ["O", 0.5431, 0.6505, 0.8544], ["O", 0.1631, 0.88, 0.5724], ["Mg", 0.2774, 0.5713, 0.0966], ["O", 0.8063, 0.221, 0.117], ["Mg", 0.7964, 0.6035, 0.3173], ["O", 0.9646, 0.5944, 0.2132], ["Mg", 0.1373, 0.7768, 0.7359], ["Al", 0.0507, 0.4596, 0.1681], ["Mg", 0.8718, 0.2099, 0.2885], ["O", 0.1411, 0.1588, 0.0199], ["Mg", 0.0281, 0.3512, 0.4376], ["Mg", 0.9414, 0.1702, 0.7414], ["O", 0.6741, 0.0444, 0.801], ["Al", 0.4715, 0.5789, 0.471], ["O", 0.4401, 0.4465, 0.5431], ["O", 0.618, 0.8894, 0.4435], ["O", 0.7254, 0.4602, 0.6308], ["O", 0.7881, 0.4446, 0.3781], ["O", 0.3209, 0.2838, 0.6205], ["O", 0.768, 0.6758, 0.7286], ["O", 0.4503, 0.8825, 0.6723], ["Mg", 0.0692, 0.737, 0.2196], ["O", 0.2268, 0.1345, 0.269], ["Al", 0.1337, 0.0275, 0.6045], ["Al", 0.3129, 0.3714, 0.4957], ["Al", 0.9514, 0.7756, 0.959], ["Mg", 0.3291, 0.8135, 0.5405], ["O", 0.2972, 0.6927, 0.6886], ["O", 0.1947, 0.8927, 0.8565], ["O", 0.5565, 0.6522, 0.5771], ["Al", 0.794, 0.3635, 0.5135], ["Mg", 0.0387, 0.5291, 0.9127], ["O", 0.3077, 0.266, 0.8492], ["Al", 0.6388, 0.4058, 0.3357], ["O", 0.7888, 0.2637, 0.7296], ["O", 0.1965, 0.1017, 0.4837], ["Al", 0.0381, 0.4244, 0.6976], ["O", 0.0707, 0.6981, 0.8962], ["O", 0.9287, 0.4395, 0.0555], ["O", 0.203, 0.0803, 0.7341], ["Al", 0.2015, 0.576, 0.3922], ["Mg", 0.9579, 0.6144, 0.536], ["O", 0.5611, 0.5408, 0.3476], ["Al", 0.6671, 0.1675, 0.717], ["O", 0.1148, 0.8758, 0.3252], ["O", 0.0783, 0.6718, 0.4198], ["Mg", 0.8418, 0.0401, 0.5139], ["O", 0.6396, 0.3053, 0.4575], ["O", 0.3102, 0.6483, 0.9278], ["Mg", 0.2131, 0.7818, 0.983], ["O", 0.881, 0.8572, 0.8459], ["Mg", 0.6101, 0.944, 0.6278], ["Mg", 0.114, 0.037, 0.8885], ["Mg", 0.2761, 0.8617, 0.2451], ["O", 0.7304, 0.1027, 0.3342], ["Al", 0.4894, 0.2609, 0.1192], ["O", 0.1799, 0.4446, 0.4758], ["O", 0.3354, 0.6435, 0.4336], ["Al", 0.4662, 0.6994, 0.9823], ["Al", 0.7805, 0.4117, 0.7765], ["O", 0.4324, 0.8493, 0.9695], ["O", 0.9264, 0.4543, 0.8017], ["O", 0.5241, 0.1138, 0.1211], ["Mg", 0.7092, 0.6411, 0.8915], ["O", 0.9801, 0.0525, 0.6193], ["O", 0.7295, 0.5251, 0.1661], ["O", 0.7929, 0.6676, 0.4827], ["O", 0.2304, 0.7284, 0.1499], ["O", 0.8478, 0.6664, 0.9874], ["Mg", 0.5184, 0.4738, 0.9201]]}, "run_times": ["r²SCAN and HSE06 on the channel's crystal in our DFT code (8 atoms): 49 s on 16 vCPUs (AMD EPYC).", "melt, quench and vibrations of the glass with PET-MAD, 6 runs (126 atoms): 1,269 to 2,663 s each on 4 vCPUs (AMD EPYC, Intel Xeon).", "r²SCAN relaxation of the glass in our DFT code, 6 runs (126 atoms): 90 to 244 s each on 16 vCPUs (AMD EPYC, Intel Xeon).", "levels of the glass in our DFT code, once with HSE06 and twice with dielectric-dependent PBE0, 6 runs (126 atoms): 185 to 324 s each on 16 vCPUs (AMD EPYC).", "melt and quench of the insulator on the channel with PET-MAD, 10 runs (253 atoms): 634 to 1,503 s each on 16 vCPUs (AMD EPYC, Intel Xeon).", "r²SCAN relaxation of the stack in our DFT code, 10 runs (253 atoms): 143 to 436 s each on 16 vCPUs (AMD EPYC, Intel Xeon)."]}